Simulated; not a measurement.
{"formula": "Ti2AgSn", "space_group": "P4/mmm", "property": "magnetic moments under pressure", "method": {"name": "r²SCAN, from cells of slightly less and more volume with the shape and atoms relaxed, at 0 K", "program": "dft", "known_error": "In our tests of r²SCAN on three strongly magnetic metals, the net moment's fall with pressure was within 12% of the measured one in two of them, but three times too small in YFe₂, and in 29 crystals whose d ln m/d ln V was 1 or more, another meta-GGA found no magnetic order in half, and typically differed by a factor of two in the rest."}, "notes": ["The values leave out spin–orbit coupling.", "The remaining notes are on the crystal's structure and ground state.", "r²SCAN can give a metal moments that are too large, or that the real one lacks, and can choose the wrong order."], "structure": {"cell": {"a": 4.122, "c": 4.286}, "sites": [["Ti", "2e", 0, 0.5, 0.5], ["Ag", "1a", 0, 0, 0], ["Sn", "1c", 0.5, 0.5, 0]], "relaxed_in": "r²SCAN", "starting_structure": "a calculated one from the Alexandria database"}, "values": {"log_moment_slope_with_log_volume": 0.73, "hydrostatic_bulk_modulus_GPa": 112}, "ground_state": {"method": "r²SCAN", "program": "dft", "energy_above_hull_meV_per_atom": 58, "magnetic_order": "antiferromagnetic"}, "notes_on_the_results": {"notes": ["With 2% less and more volume (steps of 0.02 in ln V), and the shape and atoms relaxed, in the same magnetic order, the pressure changes by +2.35 and −2.14 GPa, which is a bulk modulus of 112 GPa. Each 1% of volume changes a by 0.34% and c by 0.31%.", "The integral of the spin density's size, which is 0.67 μB per atom, changes by −1.40% when squeezed and by +1.52% when stretched, so d ln m/d ln V is 0.73."]}, "run_times": {"this_property": ["r²SCAN relaxation in a fixed cell, 5 runs (8 atoms, 576 k-points, spin-polarised, 1 step): 14 to 23 s each on 16 vCPUs (Intel Xeon), summing to 1.8 min."]}}